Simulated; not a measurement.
{"formula": "BaSr2MgBr8", "space_group": "P2/m", "property": "band gap", "method": {"name": "HSE06, without phonons or spin–orbit coupling, but for the values that name the coupling", "program": "dft"}, "values": {"band_gap_eV": 5.11, "gap_type": "direct", "valence_top_at": "Γ", "conduction_bottom_at": "Γ", "least_direct_gap_eV": 5.11, "band_gap_with_spin_orbit_eV": 5.02}, "structure": {"cell": {"a": 6.731, "b": 9.086, "c": 6.907, "beta": 90.28}, "sites": [["Ba", "1a", 0, 0, 0], ["Sr", "2l", 0.5, 0.2653, 0.5], ["Mg", "1b", 0, 0.5, 0], ["Br", "2m", 0.2563, 0, 0.6202], ["Br", "2n", 0.2315, 0.5, 0.6727], ["Br", "4o", 0.2358, 0.2878, 0.143]], "relaxed_in": "r²SCAN+rVV10", "starting_structure": "a calculated one from the Alexandria database"}, "ground_state": {"method": "r²SCAN+rVV10", "program": "dft", "energy_above_hull_meV_per_atom": 92, "band_gap_eV": 4.48, "magnetic_order": "none"}, "notes_on_the_results": {"notes": ["The gap with spin–orbit coupling is HSE06's, less the 0.09 eV that the coupling takes from the gap in r²SCAN on this structure."], "on_the_method": {"known_error": "In our tests on ten ionic halides to which it gave 4 to 6 eV, HSE06 was 1.1 to 2.6 eV narrower than the measured band gap."}}, "run_times": {"this_property": ["HSE06 single point with band energies (12 atoms, 16 k-points, bands at 5 k-points): 15 s on 16 vCPUs (Intel Xeon).", "r²SCAN single point, 2 runs (12 atoms): 14 s (24 k-points) and 31 s (96 k-points) on 4 vCPUs (Intel Xeon).", "r²SCAN single point with band energies (12 atoms, 24 k-points, bands at 68 k-points): 10 s on 16 vCPUs (Intel Xeon).", "r²SCAN single point with band energies (12 atoms, 24 k-points, bands at 27 k-points): 27 s on 4 vCPUs (Intel Xeon).", "r²SCAN+SOC single point with band energies (12 atoms, 24 k-points, with a search for the band edges over many further k-points): 16 s on 16 vCPUs (Intel Xeon).", "Together these used 16 vCPU-minutes.", "Of these, the runs added for a study of the band edges with spin–orbit coupling (methods run: r²SCAN, r²SCAN+SOC) used 12 vCPU-minutes.", "A calculation may also rest on runs that weren't added for it."]}}